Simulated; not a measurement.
{"formula": "La3CBr5", "space_group": "C2/c", "property": "spin–orbit splittings at the band edges", "method": {"name": "r²SCAN with spin–orbit coupling", "program": "dft", "known_error": "In our tests on 11 semiconductors with no atom heavier than tellurium, r²SCAN's split-off energies were typically 5% under the measured ones (in Carrier and Wei, arXiv:cond-mat/0403409), while its gaps are usually too narrow, and its spin splittings have had only one test against measurement (Sakano et al., arXiv:1205.3005)."}, "notes": ["The bands, and so the gap, were made self-consistent with spin–orbit coupling, with no atom moved.", "The crystal has an inversion, which with time reversal keeps every level twofold, so no band's spins are split.", "Coordinates of k are in the reciprocal axes of the conventional cell.", "The remaining notes are on the crystal's structure and ground state.", "The gap of a halide in r²SCAN+rVV10 is typically 25 to 35% too narrow, by our tests."], "caution": "The crystal's structure or ground state is in some doubt; see the notes after the results.", "structure": {"cell": {"a": 14.189, "b": 10.874, "c": 14.583, "beta": 106.74}, "sites": [["La", "8f", 0.1398, 0.477, 0.4059], ["La", "8f", 0.1488, 0.1388, 0.1749], ["La", "8f", 0.1516, 0.1671, 0.9124], ["C", "8f", 0.2463, 0.359, 0.9208], ["Br", "4a", 0, 0, 0], ["Br", "4e", 0, 0.3032, 0.25], ["Br", "4e", 0, 0.642, 0.25], ["Br", "4e", 0, 0.9777, 0.25], ["Br", "8f", 0.0396, 0.3411, 0.019], ["Br", "8f", 0.2281, 0.1107, 0.4068], ["Br", "8f", 0.2392, 0.1231, 0.728]], "relaxed_in": "r²SCAN+rVV10", "starting_structure": "a calculated one from the Materials Project"}, "values": {"r²SCAN_gap_without_the_coupling_eV": 2.47, "r²SCAN_gap_with_the_coupling_eV": 2.45, "valence_top_at": "Γ", "conduction_bottom_at": "zone-boundary point k = (1, 0, 0)", "valence_spin_splitting_meV": 0, "valence_spin_splitting_coefficient_α_eV_Å": 0, "conduction_spin_splitting_meV": 0, "conduction_spin_splitting_coefficient_α_eV_Å": 0}, "ground_state": {"method": "r²SCAN+rVV10", "program": "dft", "energy_above_hull_meV_per_atom": 0, "magnetic_order": "none"}, "notes_on_the_results": {"notes": ["Without the coupling, neither edge is a threefold level that lies clear of the other bands, so no split-off energy is given.", "The remaining notes are on the crystal's structure and ground state.", "Learned potentials relaxed some other structures of this formula and put them higher, and DFT didn't calculate them, so one may still be lower."]}, "run_times": {"this_property": ["r²SCAN single point, 2 runs (36 atoms): 10 s (15 k-points) and 19 s (48 k-points) on 16 vCPUs (AMD EPYC).", "r²SCAN single point with band energies, 2 runs (36 atoms, 15 k-points): 22 s (bands at 23 k-points) and 52 s (bands at 34 k-points) on 16 vCPUs.", "r²SCAN+SOC single point with band energies (36 atoms, 15 k-points, with a search for the band edges over many further k-points): 71 s on 16 vCPUs (AMD EPYC).", "Together these used 46 vCPU-minutes."]}}